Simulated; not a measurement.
{"formula": "CaMgGe2O6", "space_group": "C2/c", "property": "Seebeck coefficient against doping and temperature", "of": {"carriers": "holes"}, "method": {"name": "Boltzmann equation at a constant relaxation time, on HSE06's bands with spin–orbit coupling, as our own script fitted them to its levels and r²SCAN's", "program": "The DFT code and BoltzTraP2 26.3.1", "known_error": "In our only tests with gaps over 1 eV in r²SCAN, on three oxides and TiCoSb, whose gaps reach 2.2 eV, it fell short of all 14 measured coefficients, typically by a third."}, "notes": ["BoltzTraP2 interpolated the bands from 222 k-points that symmetry leaves distinct, and misses further points near the edges by about 2 meV.", "Each mass is that of one parabolic band with as many holes and the same conductivity or Seebeck coefficient.", "The values without an axis are for grains of all orientations side by side. In so low a symmetry the axes are the conductivity's principal ones, which are found anew at each doping and temperature.", "While one sign of carrier conducts, the coefficient depends on how the relaxation time changes with energy, and not on its length. The second set of values has scattering in proportion to the density of states, which in doped crystals missed measurements by more, nearly always falling short, and sometimes had the wrong sign.", "The highest power factor is sought among the dopings of 10¹⁷ to 10²¹ per cm³ that give the coefficient the carriers' own sign, and leave the Fermi level within 0.5 eV of the gap.", "Doping only moves the Fermi level in the static crystal's bands, which is crude at 10²¹ per cm³. Phonon drag and polarons are left out, and whether the crystal can be so doped or so heated isn't calculated.", "The remaining notes are on the crystal's structure and ground state.", "A crystal with this formula and space group has been made, but this one began from another, predicted structure, and needn't have the same arrangement of atoms.", "The gap in r²SCAN is typically 20 to 30% too narrow, by our tests."], "structure": {"cell": {"a": 9.822, "b": 9.624, "c": 5.257, "beta": 99.75}, "sites": [["Ca", "4e", 0, 0.0988, 0.25], ["Mg", "4e", 0, 0.7221, 0.25], ["Ge", "8f", 0.1973, 0.4098, 0.2764], ["O", "8f", 0.1113, 0.2781, 0.1023], ["O", "8f", 0.1238, 0.1036, 0.6614], ["O", "8f", 0.1467, 0.4329, 0.5918]], "relaxed_in": "r²SCAN", "starting_structure": "a calculated one from the Alexandria database"}, "values": {"net_doping_per_cm3": [1e+18, 1e+19, 1e+20, 1e+21], "seebeck_coefficient_microvolt_per_K": {"300 K": [657, 459, 267, 111], "600 K": [743, 545, 347, 155], "900 K": [774, 576, 378, 179]}, "seebeck_coefficient_with_scattering_by_density_of_states_microvolt_per_K": {"300 K": [589, 391, 202, 61], "600 K": [684, 486, 290, 112], "900 K": [733, 534, 337, 146]}, "seebeck_coefficient_by_axis_microvolt_per_K": {"best conducting": {"300 K": [664, 466, 274, 118], "600 K": [750, 552, 355, 162], "900 K": [780, 581, 383, 183]}, "second": {"300 K": [624, 426, 232, 94], "600 K": [725, 527, 329, 136], "900 K": [759, 561, 363, 165]}, "third": {"300 K": [648, 451, 258, 62], "600 K": [694, 496, 298, 105], "900 K": [729, 531, 333, 134]}}, "conductivity_over_relaxation_time_1e18_per_ohm_m_s": {"300 K": [0.012, 0.12, 1.2, 11], "600 K": [0.01, 0.1, 1.0, 9.2], "900 K": [0.0083, 0.082, 0.82, 7.5]}, "conductivity_over_relaxation_time_by_axis_1e18_per_ohm_m_s": {"best conducting": {"300 K": [0.027, 0.27, 2.7, 27], "600 K": [0.025, 0.25, 2.5, 23], "900 K": [0.021, 0.21, 2.1, 19]}, "second": {"300 K": [0.0044, 0.043, 0.41, 3.3], "600 K": [0.003, 0.03, 0.3, 2.6], "900 K": [0.0023, 0.023, 0.23, 2.0]}, "third": {"300 K": [0.0039, 0.039, 0.39, 2.7], "600 K": [0.0027, 0.026, 0.26, 1.9], "900 K": [0.0017, 0.017, 0.17, 1.3]}}, "fermi_level_below_the_valence_band_top_eV": {"300 K": [-0.13, -0.07, -0.01, 0.09], "600 K": [-0.32, -0.2, -0.08, 0.06], "900 K": [-0.54, -0.36, -0.18, 0.02]}, "conductivity_mass_in_electron_masses": {"300 K": [2.4, 2.4, 2.4, 2.6], "600 K": [2.8, 2.8, 2.8, 3.1], "900 K": [3.4, 3.4, 3.4, 3.8]}, "seebeck_mass_in_electron_masses": {"300 K": [3.6, 3.6, 3.6, 4.1], "600 K": [3.5, 3.5, 3.4, 3.2], "900 K": [2.9, 2.9, 2.9, 2.7]}, "highest_power_factor_over_relaxation_time_1e10_W_per_m_K2_s": {"300 K": 13, "600 K": 23, "900 K": 24}, "doping_at_that_power_factor_per_cm3": {"300 K": 9e+20, "600 K": 8e+20, "900 K": 9e+20}, "seebeck_coefficient_at_that_power_factor_microvolt_per_K": {"300 K": 119, "600 K": 178, "900 K": 192}, "gap_of_these_bands_eV": 4.56}, "ground_state": {"method": "r²SCAN", "program": "dft", "energy_above_hull_meV_per_atom": 70, "magnetic_order": "none"}, "notes_on_the_results": {"notes": ["The bands are r²SCAN's, corrected by a fit to HSE06's own levels at 39 k-points. Near the edges the fit misses a point that is left out of it by about 2 meV, on average.", "The bands have a gap of 4.56 eV, against a gap of 3.43 eV in r²SCAN with spin–orbit coupling.", "Within 0.3 eV of their top, the valence bands have maxima at the zone-boundary point k = (1, 0, 0) (one valley). Here k is in the reciprocal axes of the conventional cell. Valleys with a barrier of under 15 meV between them count as one.", "The remaining notes are on the crystal's structure and ground state.", "The crystal lies 70 meV per atom above another structure of this formula, one from OQMD in space group C2/c too but with its atoms arranged differently."]}, "run_times": {"this_property": ["r²SCAN+SOC single point with band energies, 6 runs (20 atoms, 40 k-points): from 8 s (bands at 9 k-points) to 40 s (bands at 80 k-points) on 16 vCPUs (AMD EPYC), summing to 2.4 min.", "Gaussian-process model of a hybrid's correction to the bands, 3 runs: 1 to 2 s each on 4 vCPUs, summing to 4 s.", "HSE06+SOC single point with band energies, 3 runs (20 atoms, 16 k-points, light settings): from 90 s (bands at 9 k-points) to 1.7 min (bands at 12 k-points) on 16 vCPUs (AMD EPYC), summing to 4.8 min.", "BoltzTraP2, band interpolation and Boltzmann transport (20 atoms, 9 bands, 222 irreducible k-points): 5 s on 4 vCPUs (Intel Xeon).", "BoltzTraP2, band interpolation and search for valleys (20 atoms, 9 bands, 222 irreducible k-points): 2 s on 4 vCPUs (Intel Xeon).", "Together these used 1.9 vCPU-hours."]}}